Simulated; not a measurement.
{"formula": "ScPt", "space_group": "Pm-3m", "property": "relaxed structure and ground state", "method": {"name": "SCAN", "program": "VASP 6.6.1", "in_general": "The crystal is relaxed with density functional theory in VASP, a plane-wave PAW code, using SCAN, a meta-GGA functional, with spin. DFT starts from a learned potential's guess (PET-MAD or PET-OMat) where that lies near the starting structure, and from the starting structure too where the guess goes far. A few collinear magnetic orders are tried wherever a moment survives, and the relaxation keeps the starting symmetry unless such an order lowers it. All this is at 0 K, for perfectly ordered crystals, without zero-point energy, spin–orbit coupling, a Hubbard U or long-range dispersion forces. VASP gives the energies, forces and stresses, and our own optimiser moves the atoms and the cell, with the stress corrected for the finite cutoff."}, "structure": {"cell": {"a": 3.262}, "sites": [["Sc", "1a", 0, 0, 0], ["Pt", "1b", 0.5, 0.5, 0.5]], "relaxed_in": "SCAN", "starting_structure": "a measured one from the Crystallography Open Database", "before_relaxation": {"space_group": "Pm-3m", "cell": {"a": 3.268}, "sites": [["Sc", "1a", 0, 0, 0], ["Pt", "1b", 0.5, 0.5, 0.5]]}}, "values": {"volume_Å3_per_atom": 17.35, "density_g_per_cm3": 11.48, "formation_energy_eV_per_atom": -1.473, "band_gap_eV": 0.0, "magnetic_order": "none"}, "measured": ["Measured at an unlisted temperature: a = 3.268 Å (Physical Review, Section A 137, 119, 1965; COD 1523662). The relaxed volume is 0.6% smaller."], "notes_on_the_results": {"notes": ["Relaxed ScPt: space group Pm-3m, 2 atoms in the primitive cell, 17.35 Å³ per atom, 11.48 g/cm³", "Neighbours: Sc has 8 Pt at 2.82 Å and 6 Sc at 3.26 Å. Pt has 8 Sc at 2.82 Å and 6 Pt at 3.26 Å.", "Formation energy: −1.473 eV per atom, from hcp Sc (space group P6_3/mmc, ferromagnetic in SCAN, unlike the real metal) and fcc Pt (space group Fm-3m, ferromagnetic in SCAN, unlike the real metal).", "Magnetism: no moments. No lower state came from starting with parallel spins.", "Band gap (SCAN): none, so it is a metal. The density of states at the Fermi level, averaged over about 0.1 eV, is 0.51 per eV per atom."]}, "run_times": {"this_calculation": ["VASP, SCAN single point, 3 runs (2 atoms, light settings): from 23 s (1,024 k-points) to 32 s (1,024 k-points, spin-polarised) on 4 vCPUs (Intel Xeon), summing to 80 s.", "The learned potential PET-OMat, finite-difference Hessian to precondition DFT's relaxation, 2 runs (2 atoms): 8 s each on 4 vCPUs (Intel Xeon).", "VASP, SCAN relaxation, 2 runs (2 atoms, 3 steps): 67 s (1,372 k-points) and 1.9 min (3,456 k-points) on 4 vCPUs (Intel Xeon).", "VASP, SCAN single point with band energies (2 atoms, 1,372 k-points, bands at 140 k-points): 56 s on 4 vCPUs (Intel Xeon).", "Together these used 22 vCPU-minutes."]}}